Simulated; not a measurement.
{"formula": "HfFeSn", "space_group": "P-62m", "property": "Mössbauer parameters", "of": {"nucleus": "119Sn"}, "method": {"name": "r²SCAN", "program": "dft", "known_error": "In our tests its isomer shifts missed 27 measured ones by 0.12 mm/s on average, and its splittings were typically a quarter off, and too large for tin(II)."}, "notes": ["The parameters are for atoms at rest. Velocities are for the γ ray of 23.87 keV. The splitting has the sign of eQVzz, for the excited level's tabulated quadrupole moment Q of −132 mb (Stone, IAEA, INDC(NDS)-0833, 2021).", "The hyperfine field rests on the calculated magnetic order, leaves out its orbital and dipolar parts, and isn't given as a value. At Sb in Pd₂MnSb it was 15% too large (Phys. Rev. C 13, OSTI 7362589).", "The isomer shift is against CaSnO₃ or SnO₂, from the density at the nucleus by a straight line that is fitted to the measured shifts of 27 sites. How well it ranks similar crystals hasn't been tested.", "Spin–orbit coupling is left out, which can move the gradients at and beside Hf and Sn. In our tests it moved some heavy elements' by next to nothing, and Bi's in Bi₂Se₃ by over half.", "The gradients are those of the magnetic state, whose order, uneven filling of the orbitals or slight distortion can give a site a gradient or an asymmetry that the structure's symmetry forbids.", "A range runs over a site's atoms, which the magnetic state makes differ.", "The remaining notes are on the crystal's structure and ground state.", "r²SCAN puts the magnetic metals Cr, Fe and Co too low in energy beside many of their compounds, so one that has been made can seem unstable, most of all where that element is among its competing phases.", "r²SCAN can give a metal moments that are too large, or that the real one lacks, and can choose the wrong order."], "caution": "The crystal's structure or ground state is in some doubt; see the notes after the results.", "structure": {"cell": {"a": 7.305, "c": 3.448}, "sites": [["Hf", "3f", 0.3882, 0, 0], ["Fe", "1a", 0, 0, 0], ["Fe", "2d", "1/3", "2/3", 0.5], ["Sn", "3g", 0.727, 0, 0.5]], "relaxed_in": "r²SCAN", "starting_structure": "a guess, made by putting other elements into another crystal's structure, and relaxing or resizing it with learned potentials"}, "values": {"sites": {"Sn": {"isomer_shift_mm_per_s": 1.52, "quadrupole_splitting_mm_per_s": -0.76, "Vzz_1e21_V_per_m2": 9.04, "asymmetry": {"from": 0.22, "to": 0.32}, "Vzz_axis": "along c", "contact_hyperfine_field_T": null}}}, "ground_state": {"method": "r²SCAN", "program": "dft", "energy_above_hull_meV_per_atom": 80, "magnetic_order": "antiferromagnetic"}, "notes_on_the_results": {"notes": ["At Sn the calculation gives a contact hyperfine field of size 3.4 to 13.5 T.", "By Löwdin's projections, Sn's valence shell holds 1.30 s and 3.09 p electrons, of which the p orbital along the axis of Vzz holds 0.95 electrons, and the two across it 1.07 each on average. These counts move charge from anions to cations, so they compare only between sites with like neighbours, and to about 0.03 electron. In our tests an imbalance of under 0.2 electron followed the gradient poorly. In a few test crystals an s electron was worth about +3.6 mm/s of shift, and a p electron −0.4.", "The remaining notes are on the crystal's structure and ground state.", "Another structure of this formula, one built by analogy with a form of HfFeSi, in space group Pnma, lies 23 meV per atom below the crystal.", "In its magnetic order, a distortion strains the crystal by up to 0.7% and shifts atoms by up to 0.05 Å, which is averaged out in the structure that is given."]}, "run_times": {"this_property": ["r²SCAN single point with electric field gradients, 2 runs (18 atoms, spin-polarised): 1.7 min (270 k-points) and 3.5 min (600 k-points) on 16 vCPUs (AMD EPYC).", "r²SCAN single point (18 atoms, 336 k-points, spin-polarised): 2.7 min on 16 vCPUs (AMD EPYC).", "Together these used 2.1 vCPU-hours."]}}